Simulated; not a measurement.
{"film": "amorphous InGaZnO₄ of low density (5.53 g/cm³)", "defect": "an oxygen vacancy", "method": "Plane-wave PAW DFT in VASP 6.6.1, with the potentials In_d, Ga_d_GW, Zn, O and H, at 450 eV, in a periodic amorphous cell of about 72 metal atoms, made self-consistent at the one k-point (¼, ¼, ¼). Each run begins with a rough one in PBEsol, which in a charged cell gives a BRMIX warning, as it starts from neutral atoms. Every run is a single point at a structure that r²SCAN relaxed in our DFT code, in a cell that a learned potential had quenched. A defect's structure is a minimum from a search about one site. It needn't be the lowest there, nor its charge the stable one. The cell has one defect for about 100 O, and a uniform background cancels any charge. Its O are matched to the perfect film's by the least movement, which also names any vacant site, and a distance from the defect is from the nearest of that site and its H. r²SCAN and LAK are meta-GGAs, and HSE06 is a screened hybrid. A quadrupole coupling, as NMR sees it, is C_Q = eQV_zz/h, where V_zz is the largest principal value in size of the electric field gradient at the nucleus, with the atoms at rest and no spin. η is that tensor's asymmetry, from 0 to 1, and near 1 the sign of C_Q means little. Q is 2.85783 for ²H, −25.58 for ¹⁷O, 772 for ¹¹⁵In, 107 for ⁷¹Ga and 122 for ⁶⁷Zn, in mb (Pyykkö, Mol. Phys. 116, 1328, 2018), the last good to 8%. The cores are frozen, so their polarisation is left out. The atoms described are any H, any hydroxyl's O, the nearest metal to any H on metal and, where electrons are trapped, the nearby metal or pair of metals whose spheres gain most s electrons in r²SCAN. Beside an H, those must also match the metals that hold the electrons in our DFT code. If that leaves no O or no metal, the most changed one is added, which is that within 4 Å whose 1s level the defect moves most, up or down. In, Ga and Zn count as bonded to O within 2.65, 2.35 and 2.5 Å, and to H within 2.45, 2.2 and 2.25, and H to O within 1.3.", "film's_making": "The film is modelled by 8 cubic, periodic and stoichiometric cells of 168 atoms, with no surface and no hydrogen of their own. A learned potential cooled each from a melt, at 10 K/ps from 1,900 to 700 K, in a swollen box that it then released, which left it less dense, with wider voids. r²SCAN relaxed the cells to zero pressure, though a cube keeps a shear stress of about 1 GPa, and aged them: it put a vacancy (neutral, and +2) or a proton at each O, or a hydride beside each metal atom, relaxed, undid that and relaxed again, and kept any form that was over 0.04 eV lower with no O–O or metal–metal bond. A wider search can still find lower ones. A sputtered or ALD film isn't made so, and its structure may differ.", "known_errors": "Against PySCF's r²SCAN with all electrons in 11 small molecules, the gradients at In, Ga and Zn were on average 10 to 12% too small with the usual potentials, and 2 to 4% with semicore ones, which free the next s and p shells. With either they were about 4% too small at O, and 3% too large at H. In four cells of amorphous InGaZnO₄, semicore potentials raised In's by 10%, Ga's by 9% and Zn's by 4%. No value here is corrected for that. In five defects' cells with the usual potentials, a cutoff of 600 eV or four k-points moved an element's in r²SCAN by under 1% on average. No larger cell was tried, and no second code has repeated a film.", "lab_check": "Against seven measured couplings of Zn, Ga and O in crystalline oxides and hydroxides, r²SCAN's median miss was 20%, which misses our bar of 15%, LAK's 20% and HSE06's 18%. r²SCAN's were 20 to 26% too small at three Ga, 43% at the one Zn, and up to 17% too large at three O. With semicore potentials, which we tried afterwards, its median miss was 18%. We found none at In or H, or in a film.", "series": "Quadrupole couplings: oxygen vacancies in amorphous InGaZnO₄ of low density (5.53 g/cm³)", "cell": {"name": "cell 5, site 99", "atoms_with_no_defect": "In24 Ga24 Zn24 O96", "side_Å": 13.09, "film's_density_g/cm³": 5.53}, "charge": "+2", "metals_about_the_vacant_site_in_the_perfect_film": "InGaZn2", "atoms_within_4_Å_of_the_defect_or_described_below,_by_their_numbers_in_this_cell,_xyz_in_Å": "the vacant site: 0.00 0.00 0.00; Ga 28: 1.35 1.04 -1.68; In 20: -2.00 0.14 -1.42; Zn 58: -0.38 -2.44 0.02; O 166: -1.97 -1.53 0.54; O 74: -0.23 2.15 1.51; O 124: -0.23 0.96 -2.47; Zn 61: -0.28 0.73 2.72; O 161: -2.72 1.12 0.17; O 138: 1.35 -2.58 -0.58; O 130: -1.49 -1.82 -2.02; O 117: 2.42 -0.36 -2.00; O 89: 3.09 0.37 0.62; Zn 66: 2.87 -1.39 -0.35; Ga 27: -1.76 2.61 0.60; O 163: 1.89 2.52 -0.88; O 113: 1.33 -0.44 3.00; O 92: -1.33 -0.83 3.34; Ga 45: -2.52 -1.67 2.26; Ga 41: 2.92 0.14 2.40; O 152: 0.21 -3.28 1.93; O 134: -1.08 3.66 -0.75; Zn 65: 1.21 3.46 1.53", "nuclei": [{"nucleus": "¹⁷O of atom 124", "is": "the most changed O within 4 Å", "neighbours_(and_how_many_O_each_metal_has)": "Ga at 1.77 Å (3 O), In at 2.18 Å (5 O), In at 2.21 Å (5 O)", "from_the_defect_Å": 2.66, "in_the_perfect_film": "Ga at 1.83 Å (4 O), In at 2.09 Å (5 O), In at 2.19 Å (5 O)", "moved_from_there_Å": 0.13, "in_the_perfect_film_in_r²SCAN": {"C_Q_MHz": 5.26, "η": 0.55}, "C_Q_MHz": {"r²SCAN": 6.96, "LAK": 6.59, "HSE06": 7.17}, "η": {"r²SCAN": 0.04, "LAK": 0.06, "HSE06": 0.04}}, {"nucleus": "⁷¹Ga of atom 28", "is": "the most changed metal within 4 Å", "neighbours": "O at 1.76, 1.77 and 1.80 Å; nearest metal Ga at 2.94 Å", "from_the_defect_Å": 2.39, "in_the_perfect_film": "O at 1.83, 1.84, 1.86 and 1.86 Å; nearest metal In at 2.96 Å", "moved_from_there_Å": 0.54, "in_the_perfect_film_in_r²SCAN": {"C_Q_MHz": -5.4, "η": 0.16}, "C_Q_MHz": {"r²SCAN": 63.4, "LAK": 63.4, "HSE06": 66.1}, "η": {"r²SCAN": 0.2, "LAK": 0.2, "HSE06": 0.2}}], "other_atoms_within_4_Å": {"columns": "the atom (and its neighbours), its distance from the defect in Å, C_Q in MHz in the perfect film in r²SCAN, the same here in r²SCAN, LAK and HSE06, and η here in r²SCAN", "rows": ["In 20 (5 O) 2.46 -250 -382 -376 -405 0.67", "Zn 58 (5 O, was 6 O) 2.47 -37.5 -36.9 -37.0 -39.0 0.22", "O 166 (In2GaZn, was InGaZn) 2.55 3.20 -2.91 -2.76 -3.03 0.83", "O 74 (GaZn2) 2.64 4.47 5.23 4.83 5.41 0.08", "Zn 61 (4 O) 2.83 19.5 -26.2 -26.3 -27.7 0.23", "O 161 (In2Ga) 2.95 5.93 6.09 5.60 6.39 0.19", "O 138 (Zn4) 2.97 2.15 2.93 2.81 2.95 0.33", "O 130 (In3Zn) 3.10 2.27 2.20 2.03 2.33 0.19", "O 117 (Ga2Zn) 3.16 5.14 5.46 5.08 5.63 0.62", "O 89 (Ga2Zn) 3.17 5.28 5.18 4.76 5.38 0.36", "Zn 66 (4 O) 3.21 41.1 37.7 38.4 38.0 0.13", "Ga 27 (4 O) 3.21 12.7 15.0 14.9 15.6 0.62", "O 163 (Ga2Zn) 3.27 4.54 4.75 4.32 4.97 0.60", "O 113 (In2GaZn) 3.31 2.78 2.87 2.64 2.98 0.76", "O 92 (In2GaZn) 3.69 2.34 -2.29 -2.08 -2.43 0.81", "Ga 45 (4 O) 3.77 19.6 22.0 22.1 22.9 0.52", "Ga 41 (4 O) 3.78 25.7 25.0 25.0 25.8 0.72", "O 152 (InZn3) 3.81 2.67 2.72 2.52 2.86 0.10", "O 134 (GaZn2) 3.88 4.91 5.03 4.63 5.24 0.45", "Zn 65 (4 O) 3.97 -17.2 16.2 16.4 16.4 0.91"]}, "run_times": ["r²SCAN ground state, with core levels and field gradients, in VASP, 2 runs (167 to 168 atoms): 621 to 653 s each on 16 vCPUs (AMD EPYC, Intel Xeon).", "LAK ground state, with core levels and field gradients, in VASP (167 atoms): 640 s on 16 vCPUs (Intel Xeon).", "HSE06 ground state, with core levels and field gradients, in VASP (167 atoms): 3,163 s on 16 vCPUs (Intel Xeon)."]}